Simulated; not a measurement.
{"formula": "Co3PdSb8", "space_group": "P2/m", "property": "orbital make-up of the electronic states", "method": {"name": "r²SCAN, with Löwdin's projections of the states", "program": "our DFT code", "known_error": "In our tests on 61 crystals, our DFT code and VASP agreed within 0.05 eV on a centre and 1 point on a share nine times in ten, but another choice of orbitals often changes a share by 10 to 60% of itself, and typically moves a centre by 0.1 eV, or by 0.3 for an early metal's d and 0.7 for a metal's p."}, "notes": ["Our DFT code projects the states on free atoms' orbitals, made orthogonal by Löwdin's method, and our own script averages over energy, so counts and shares are approximate.", "A shell's centre is the mean energy of the middle 80% of its filled states, over all its element's atoms, and its marks are the means around their 10% and 90% points. Its count includes its share of the bonds, so a formally empty shell has one too.", "Energies are from the Fermi level, and states are counted down to −12 eV, or −17 for Sb 5s and Sb 5p. A shell may have gaps between its marks, so its centre is a mean and needn't be a level. Weight in a distant band can pull a mark far out, and the centre too.", "Densities of states are of both spins, and are converged to about 5%, except beside narrow peaks and in dips. Those at the Fermi level are averaged over about 0.1 eV, so beside a steep edge they take in its tail.", "The rest of the states lies in shells that aren't named, such as most elements' outer s, or in no orbital, as between the atoms. Most metals' empty p shells aren't projected on, so their neighbours' counts and shares take in part of that weight.", "These states are calculated without spin–orbit coupling, which would split Sb 5p.", "The remaining notes are on the crystal's structure and ground state.", "r²SCAN puts the magnetic metals Cr, Fe and Co too low in energy beside many of their compounds, so one that has been made can seem unstable, most of all where that element is among its competing phases."], "values": {"filled_shells": {"Co 3d": {"electrons_per_atom": 8.0, "centre_eV": -1.63, "lower_mark_eV": -3.2, "upper_mark_eV": -0.7}, "Pd 4d": {"electrons_per_atom": 9.2, "centre_eV": -3.99, "lower_mark_eV": -5.5, "upper_mark_eV": -2.5}, "Sb 5s": {"electrons_per_atom": 1.7, "centre_eV": -9.34, "lower_mark_eV": -11.5, "upper_mark_eV": -4.8}, "Sb 5p": {"electrons_per_atom": 3.3, "centre_eV": -3.18, "lower_mark_eV": -7.0, "upper_mark_eV": -0.8}}, "states_at_the_fermi_level_per_eV_per_atom": 0.26, "mean_states_per_eV_per_atom_in_ranges_from_the_fermi_level": {"−1.5 to 0 eV": 1.01, "−0.3 to 0 eV": 0.35, "0 to 0.3 eV": 0.22, "0 to 1.5 eV": 0.39}, "shares_at_the_fermi_level_percent": {"Sb 5p": 56, "Co 3d": 33, "Sb 5s": 4, "Pd 4d": 2, "the rest": 5}, "states_at_the_fermi_level_per_eV_per_atom_of_its_element": {"Co 3d": 0.34, "Pd 4d": 0.058, "Sb 5s": 0.015, "Sb 5p": 0.22}}, "structure": {"cell": {"a": 5.487, "b": 3.579, "c": 12.853, "beta": 90.1}, "sites": [["Co", "1a", 0, 0, 0], ["Co", "2n", 0.4989, 0.5, 0.7541], ["Pd", "1c", 0, 0, 0.5], ["Sb", "2m", 0.2084, 0, 0.6906], ["Sb", "2m", 0.2111, 0, 0.1748], ["Sb", "2n", 0.2912, 0.5, 0.9311], ["Sb", "2n", 0.3138, 0.5, 0.4224]], "relaxed_in": "r²SCAN", "starting_structure": "a calculated one, made by putting other elements into a structure from the Materials Project or the Crystallography Open Database and relaxing it with the learned potential PET-OMat"}, "ground_state": {"method": "r²SCAN", "program": "our DFT code", "energy_above_hull_meV_per_atom": 31, "magnetic_order": "none"}, "notes_on_the_results": {"notes": ["Within 1.5 eV of the Fermi level the density of states, per eV and atom and averaged over about 0.1 eV, is highest (2.05) at −1.35 eV. It stays above half of that from −2.53 to −1.12 eV, which reaches beyond those 1.5 eV. Within 1.5 eV of the Fermi level it is lowest (0.21) at +0.25 eV."]}, "run_times": {"this_property": ["Our DFT code, r²SCAN single point with density of states (12 atoms, 210 k-points, 1,080-point k-mesh for the density of states): 49 s on 16 vCPUs (AMD EPYC)."]}}